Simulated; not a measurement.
{"formula": "Sr2Pt6GeP", "space_group": "Pmmn", "property": "orbital make-up of the electronic states", "method": {"name": "r²SCAN, with Löwdin's projections of the states", "program": "our DFT code", "known_error": "In our tests on 61 crystals, our DFT code and VASP agreed within 0.05 eV on a centre and 1 point on a share nine times in ten, but another choice of orbitals often changes a share by 10 to 60% of itself, and typically moves a centre by 0.1 eV, or by 0.3 for an early metal's d and 0.7 for a metal's p."}, "notes": ["Our DFT code projects the states on free atoms' orbitals, made orthogonal by Löwdin's method, and our own script averages over energy, so counts and shares are approximate.", "A shell's centre is the mean energy of the middle 80% of its filled states, over all its element's atoms, and its marks are the means around their 10% and 90% points. Its count includes its share of the bonds, so a formally empty shell has one too.", "Energies are from the Fermi level, and states are counted down to −12 eV, or −17 for Ge 4s, Ge 4p and P 3p. A shell may have gaps between its marks, so its centre is a mean and needn't be a level. Weight in a distant band can pull a mark far out, and the centre too.", "Densities of states are of both spins, and are converged to about 5%, except beside narrow peaks and in dips. Those at the Fermi level are averaged over about 0.1 eV, so beside a steep edge they take in its tail.", "The rest of the states lies in shells that aren't named, such as most elements' outer s, or in no orbital, as between the atoms. Most metals' empty p shells aren't projected on, so their neighbours' counts and shares take in part of that weight.", "The empty d shell of Sr is projected on for the shares, and not for the counts.", "The d shell of Sr is wide enough to take in part of the neighbours' states, so its weight at the Fermi level can be too high.", "These states are calculated without spin–orbit coupling, which would split Pt 5d."], "values": {"filled_shells": {"Pt 5d": {"electrons_per_atom": 9.1, "centre_eV": -3.27, "lower_mark_eV": -5.5, "upper_mark_eV": -1.6}, "Ge 4s": {"electrons_per_atom": 1.5, "centre_eV": -9.6, "lower_mark_eV": -10.6, "upper_mark_eV": -3.9}, "Ge 4p": {"electrons_per_atom": 3.0, "centre_eV": -3.96, "lower_mark_eV": -6.7, "upper_mark_eV": -0.8}, "P 3p": {"electrons_per_atom": 3.6, "centre_eV": -5.3, "lower_mark_eV": -7.6, "upper_mark_eV": -1.1}}, "states_at_the_fermi_level_per_eV_per_atom": 0.43, "mean_states_per_eV_per_atom_in_ranges_from_the_fermi_level": {"−1.5 to 0 eV": 0.41, "−0.3 to 0 eV": 0.41, "0 to 0.3 eV": 0.36, "0 to 1.5 eV": 0.33}, "shares_at_the_fermi_level_percent": {"Pt 5d": 51, "Ge 4p": 11, "P 3p": 10, "Sr 4d": 8, "Ge 4s": 1, "the rest": 19}, "states_at_the_fermi_level_per_eV_per_atom_of_its_element": {"Sr 4d": 0.18, "Pt 5d": 0.37, "Ge 4s": 0.041, "Ge 4p": 0.47, "P 3p": 0.41}}, "structure": {"origin_choice": 2, "cell": {"a": 5.626, "b": 8.629, "c": 8.13}, "sites": [["Sr", "4e", 0.25, 0.5124, 0.2202], ["Pt", "4e", 0.25, 0.5029, 0.6162], ["Pt", "4f", 0.0035, 0.25, 0.0256], ["Pt", "4f", 0.0032, 0.25, 0.5015], ["Ge", "2a", 0.25, 0.25, 0.7696], ["P", "2b", 0.25, 0.75, 0.7475]], "relaxed_in": "r²SCAN", "starting_structure": "a calculated one from the Alexandria database"}, "ground_state": {"method": "r²SCAN", "program": "our DFT code", "energy_above_hull_meV_per_atom": 36, "magnetic_order": "none"}, "notes_on_the_results": {"notes": ["Within 1.5 eV of the Fermi level the density of states, per eV and atom and averaged over about 0.1 eV, is highest (0.90) at the lower end of that range. Within 1.5 eV of the Fermi level it is lowest (0.29) at +0.90 eV."]}, "run_times": {"this_property": ["Our DFT code, r²SCAN single point with density of states, 2 runs (20 atoms, 140 k-points, 768-point k-mesh for the density of states): 1.9 to 2.1 min each on 16 vCPUs (Intel Xeon).", "Of these, the runs added for the analysis of the shells (methods run: r²SCAN) used 34 vCPU-minutes.", "Of these, the runs added for the analysis of the Fermi level (methods run: r²SCAN) used 30 vCPU-minutes.", "A calculation may also rest on runs that weren't added for it."]}}